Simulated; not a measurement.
{"formula": "MnTaO4", "space_group": "P-1", "property": "lattice thermal conductivity", "of": {"temperature_K": 600}, "method": {"name": "the phonons' Boltzmann equation with three-phonon, four-phonon and isotope scattering but none by spins, and wave-like tunnelling between branches, on forces from r²SCAN+U", "program": "The DFT code, phono3py 4.13 and FourPhonon 1.3, with our own scripts for the force constants", "known_error": "In our test of r²SCAN near 300 K on 44 crystals that are bonded in three dimensions, it lay typically 13% above single crystals' measured values and 50% above polycrystals', and one in ten was off by a factor of 2. None of those was a metal or a magnet, or held hydrogen."}, "notes": ["The crystal is taken as perfectly ordered, and any mixing of its elements on one kind of site, as in a solid solution, would usually lower the conductivity, and greatly if their masses differ widely.", "The conductivity is a mean over directions, for the perfect lattice as it is at 0 K, whether or not that survives to this temperature.", "The force constants were fitted to the forces in 70 randomly displaced supercells, with Born charges found by perturbation theory with PBEsol+U, on the crystal as relaxed in that, with a U of 3.9 eV on Mn.", "The forces are those of the antiferromagnetic state that was calculated, at 0 K. Heat that the spins carry is left out, and so is their scattering of phonons. That scattering would lower the lattice's part, above all where the spins are disordered. In our test at 300 K, MnF₂, MnO and MnTe, and NiO and Fe₂O₃ with a U, came out at 0.7 to 1.4 times their measured conductivities, but Cr₂O₃ at 3.4 times.", "The strongest bonds set the cubic forces' share, which says little of a loosely held atom.", "The carriers' medians are weighted by the heat that each mode carries, and that of the free path needn't be the product of the other two. These medians follow whichever modes still carry the heat, so more scattering can raise them.", "Branches are counted from the lowest at each wavevector.", "The phonons' mesh has 729 wavevectors, and a listed mode's share of the heat is that of all its equivalent wavevectors together. The modes nearest Γ also stand for the longer waves that the mesh misses, so their shares, and those of the lowest frequencies, depend on the mesh.", "Tunnelling between branches is in the conductivity, and is left out of the shares of the heat and of the medians.", "The heat capacity and the diffusivity too are the vibrations' alone.", "Wavevectors q are in the reciprocal axes of the conventional cell.", "The values leave out spin–orbit coupling.", "The remaining notes are on the crystal's structure and ground state.", "In our tests on oxides, the gap in r²SCAN with a U missed measured ones by 0.5 eV on average, and was about as often too wide as too narrow.", "r²SCAN+U can choose the wrong magnetic order, or give one to a crystal that really has none."], "structure": {"cell": {"a": 4.668, "b": 5.002, "c": 5.707, "alpha": 87.1, "beta": 85.89, "gamma": 88.27}, "sites": [["Mn", "2i", 0.0005, 0.2466, 0.3441], ["Ta", "2i", 0.4879, 0.2529, 0.8309], ["O", "2i", 0.2267, 0.9168, 0.388], ["O", "2i", 0.2323, 0.4354, 0.6327], ["O", "2i", 0.2748, 0.4205, 0.1206], ["O", "2i", 0.2801, 0.933, 0.8966]], "relaxed_in": "r²SCAN+U (U = 1.7 eV on Mn)", "starting_structure": "a calculated one from the Materials Project"}, "values": {"conductivity_W_per_m_K": 4.2, "conductivity_by_axis_W_per_m_K": {"a": 4.2, "b": 5.0, "c": 3.3}, "principal_conductivities_W_per_m_K": [2.8, 4.4, 5.5], "isotopically_pure_conductivity_W_per_m_K": 4.2, "conductivity_in_100_nm_grains_W_per_m_K": 3.3, "conductivity_by_axis_within_one_100_nm_grain_W_per_m_K": {"a": 3.2, "b": 4.0, "c": 2.6}, "frequency_below_which_heat_is_carried_in_100_nm_grains_cm-1": {"50%": 82, "90%": 344}, "percent_of_heat_by_the_lowest_three_branches_in_100_nm_grains": 65, "lattice_thermal_diffusivity_mm2_per_s": 1.2, "isochoric_heat_capacity_MJ_per_m3_K": 3.44, "heat_carriers": {"median_free_path_nm": 18, "median_speed_km_per_s": 2.8, "median_lifetime_ps": 5.4, "percent_of_heat_capacity_that_carries_half_the_heat": 0.76}, "frequency_below_which_heat_is_carried_cm-1": {"50%": 69, "90%": 303}, "percent_of_heat_by_frequency_cm-1": {"0 to 50": 31, "50 to 100": 38, "100 to 150": 10, "150 to 200": 4, "200 to 250": 3, "250 to 300": 4, "300 to 350": 3, "350 to 400": 2, "400 to 450": 1, "over 450": 4}, "percent_of_heat_by_branch": {"1": 26, "2": 21, "3": 26, "4": 4, "5": 2, "6": 2, "7 to 36": 20}, "modes_that_carry_the_most_heat": [{"branch": 3, "at": "q = (1/9, 0, 0)", "equivalent_wavevectors": 2, "frequency_cm-1": 48, "speed_km_per_s": 6.3, "lifetime_ps": 19, "percent_of_heat": 3.8}, {"branch": 3, "at": "q = (0, 1/9, 0)", "equivalent_wavevectors": 2, "frequency_cm-1": 51, "speed_km_per_s": 6.8, "lifetime_ps": 17, "percent_of_heat": 3.5}, {"branch": 3, "at": "q = (0, 0, 1/9)", "equivalent_wavevectors": 2, "frequency_cm-1": 39, "speed_km_per_s": 6.0, "lifetime_ps": 21, "percent_of_heat": 2.8}, {"branch": 1, "at": "q = (1/9, 0, 1/9)", "equivalent_wavevectors": 2, "frequency_cm-1": 27, "speed_km_per_s": 2.9, "lifetime_ps": 56, "percent_of_heat": 1.9}, {"branch": 2, "at": "q = (0, 0, 1/9)", "equivalent_wavevectors": 2, "frequency_cm-1": 23, "speed_km_per_s": 3.5, "lifetime_ps": 36, "percent_of_heat": 1.7}, {"branch": 1, "at": "q = (0, 1/9, 0)", "equivalent_wavevectors": 2, "frequency_cm-1": 24, "speed_km_per_s": 3.2, "lifetime_ps": 32, "percent_of_heat": 1.5}, {"branch": 2, "at": "q = (1/9, 0, 0)", "equivalent_wavevectors": 2, "frequency_cm-1": 27, "speed_km_per_s": 3.4, "lifetime_ps": 26, "percent_of_heat": 1.5}, {"branch": 3, "at": "q = (1/9, −1/9, 0)", "equivalent_wavevectors": 2, "frequency_cm-1": 79, "speed_km_per_s": 6.7, "lifetime_ps": 8.4, "percent_of_heat": 1.5}], "heat_capacity_weighted_anharmonic_linewidth_percent_of_frequency": 3.7, "cubic_forces_at_classical_thermal_displacements_percent_of_harmonic": 20, "four_phonon_percent_of_heat_carrying_phonons_scattering": 8, "tunnelling_percent_of_conductivity": 15}, "ground_state": {"method": "r²SCAN+U", "program": "dft", "energy_above_hull_meV_per_atom": 0, "magnetic_order": "antiferromagnetic"}, "notes_on_the_results": {"notes": ["The direction of the lowest principal value lies 34° from c.", "The conductivity would be 8% higher without four-phonon scattering, and unchanged in the relaxation-time approximation.", "Our own correction for the longest sound waves, which phono3py's mesh samples poorly, gives 12% of the conductivity.", "The grains' walls are taken to scatter every phonon. The conductivity in grains includes 0.64 W/(m K) of tunnelling, which was calculated again with the walls' scattering added to the modes' widths. The values by axis within one grain include tunnelling.", "Tunnelling isn't calculated again for the mean values without four-phonon scattering and with one isotope of each element, but is held at 0.64 W/(m K).", "By the fitted force constants, the lowest optical mode at Γ is 108 cm⁻¹, moving the atoms mostly along a, with 89% of its kinetic energy on Ta; and the lowest mode of the waves that double the cell, at q = (0, 0, 1/2), is 71 cm⁻¹, with 81% of its kinetic energy on Ta and 13% on O. A mode can be low because its atoms are heavy, so these shares needn't show which atom is held most loosely.", "A separate calculation of its harmonic spectrum, by frozen waves, found no imaginary mode at its own wavevectors."]}, "run_times": {"this_property": ["Drawing of randomly displaced supercells: 3 s on 4 vCPUs (Intel Xeon).", "r²SCAN+U single point, 13 runs (120 atoms, spin-polarised): from 76 s (9 k-points) to 4.6 min (12 k-points) on 16 vCPUs, summing to 34 min.", "r²SCAN+U single point, 2 runs (120 atoms, 9 k-points, spin-polarised): 6 s each on one H100 GPU.", "r²SCAN+U single point, 59 runs (spin-polarised): from 86 s (72 atoms, 9 k-points) to 15 min (72 atoms, 18 k-points) on 4 vCPUs, summing to 3.9 h.", "PBEsol+U single point, 5 runs (24 atoms, spin-polarised): from 10 s (3×3×3 k-mesh, light settings) to 39 s (48 k-points) on 4 vCPUs, summing to 1.9 min.", "PBEsol+U search for the lowest filling of the orbitals, 2 runs (24 atoms, 12 k-points, spin-polarised, light settings): 4 to 9 s each on 4 vCPUs.", "PBEsol+U relaxation (24 atoms, 48 k-points, spin-polarised, 6 steps): 30 s on 4 vCPUs (AMD EPYC 9R45).", "PBEsol+U single point with band energies, 3 runs (24 atoms, 180 k-points, spin-polarised): from 47 s (bands at 15 k-points) to 2.4 min (bands at 112 k-points) on 4 vCPUs (Intel Xeon), summing to 5.0 min.", "PBEsol+U DFPT permittivity and Born charges with their ground state (24 atoms, 100 k-points, 8×8×8 k-mesh for the field's response in a reduced basis, spin-polarised): 6.2 min on 32 vCPUs (Intel Xeon).", "phono3py and FourPhonon, phonon Boltzmann transport with three-phonon scattering and randomly sampled four-phonon processes, after a fit of force constants to given forces (12 atoms, 729 three-phonon q-points): 8.7 min on 16 vCPUs (AMD EPYC).", "Together these used 31 vCPU-hours and 11 s of an H100."]}}